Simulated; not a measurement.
{"formula": "La4RhGa12", "space_group": "Im-3m", "property": "electric field gradients and quadrupole couplings", "method": {"name": "r²SCAN", "program": "dft", "known_error": "In our tests on 74 crystals, 83 quadrupole couplings of various elements lay typically 10% from the measured ones, and within 25% four times in five, though small ones can be far off."}, "notes": ["The gradients are for atoms at rest. Vzz is the tensor's principal value of largest size. A coupling is the size of eQVzz/h, for the isotope's tabulated quadrupole moment Q (Stone, IAEA, INDC(NDS)-0833, 2021). A site's number counts its element's sites in the structure's order."], "caution": "Some of these results are doubtful; see the notes after them.", "values": {"sites": {"La": {"Vzz_1e21_V_per_m2": 5.61, "asymmetry": 0.0, "isotope": "139La", "quadrupole_coupling_size_MHz": 27.9, "highest_NQR_line_MHz": 5.98}, "Rh": {"Vzz_1e21_V_per_m2": 0.0}, "Ga1": {"Vzz_1e21_V_per_m2": 6.56, "asymmetry": 0.0, "Vzz_axis": "along ⟨100⟩", "isotope": "69Ga", "quadrupole_coupling_size_MHz": 27.1, "highest_NQR_line_MHz": 13.6}, "Ga2": {"Vzz_1e21_V_per_m2": -1.96, "asymmetry": 0.0, "Vzz_axis": "along ⟨100⟩ (towards a neighbouring Rh)", "isotope": "69Ga", "quadrupole_coupling_size_MHz": 8.09, "highest_NQR_line_MHz": 4.04}}}, "structure": {"cell": {"a": 8.876}, "sites": [["La", "8c", 0.25, 0.25, 0.25], ["Rh", "2a", 0, 0, 0], ["Ga", "12d", 0.25, 0, 0.5], ["Ga", "12e", 0.2921, 0, 0]], "relaxed_in": "r²SCAN", "starting_structure": "a calculated one from the Alexandria database"}, "ground_state": {"method": "r²SCAN", "program": "dft", "energy_above_hull_meV_per_atom": 97, "magnetic_order": "none"}, "notes_on_the_results": {"notes": ["By Löwdin's projections, Ga1's p orbital along the axis of Vzz holds 0.56 electrons, and the two across it 0.70 each on average; Ga2's p orbital along the axis of Vzz holds 0.68 electrons, and the two across it 0.65 each on average. These counts move charge from anions to cations, so they compare only between sites with like neighbours, and to about 0.03 electron. In our tests an imbalance of under 0.2 electron followed the gradient poorly.", "At La, a coarser mesh of k-points may change the gradient by up to a quarter, or by 0.04 × 10²¹ V/m² where it is small."]}, "run_times": {"this_property": ["r²SCAN single point with electric field gradients, 2 runs (17 atoms): 42 s (7×7×7 k-mesh) and 58 s (500 k-points) on 4 vCPUs (Intel Xeon).", "r²SCAN single point (17 atoms, 7×7×7 k-mesh): 60 s on 4 vCPUs (Intel Xeon).", "Together these used 11 vCPU-minutes."]}}